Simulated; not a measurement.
{"formula": "CaZn2(PO4)2", "space_group": "P-1", "property": "large polarons", "method": {"name": "r²SCAN, by Fröhlich's model and Feynman's solution of it, from the band masses, the Born charges and the vibrations at Γ", "program": "dft", "known_error": "In our tests on six simple semiconductors and halides, the electrons' coupling lay within 20% of the value that follows from measurements in five (listed by Devreese, arXiv:cond-mat/0004497) and was half of it in CuCl (whose measured phonon we took from memory), and holes, edges of d or f bands and compounds of Pb, Bi or Po weren't tested."}, "notes": ["Masses are in electron masses, at the polar phonons' energy from each band edge, and α is the Fröhlich coupling. The model leaves out short-range forces, which can trap a carrier whatever its α.", "Here k is in the reciprocal vectors of the cell that is given.", "The remaining notes are on the crystal's structure and ground state.", "The gap in r²SCAN is typically 20 to 30% too narrow, by our tests."], "values": {"electron_frohlich_coupling": 2.67, "electron_polaron_binding_meV": 161, "electron_polaron_mass_m_e": 0.92, "hole_frohlich_coupling": 8.76, "hole_polaron_binding_meV": null, "hole_polaron_mass_m_e": null, "mean_longitudinal_polar_phonon_meV": 58}, "structure": {"cell": {"a": 4.963, "b": 8.411, "c": 8.955, "alpha": 113.74, "beta": 102.32, "gamma": 94.29}, "sites": [["Ca", "2i", 0.2236, 0.2319, 0.0552], ["Zn", "2i", 0.1631, 0.4213, 0.7156], ["Zn", "2i", 0.3795, 0.11, 0.4134], ["P", "2i", 0.1101, 0.7802, 0.6932], ["P", "2i", 0.3144, 0.7071, 0.1785], ["O", "2i", -0.0073, 0.6697, 0.1471], ["O", "2i", 0.0094, 0.3857, 0.293], ["O", "2i", 0.0405, 0.9395, 0.8299], ["O", "2i", 0.0588, 0.2259, 0.4792], ["O", "2i", 0.3793, 0.7539, 0.0425], ["O", "2i", 0.4243, 0.7876, 0.7025], ["O", "2i", 0.4352, 0.8674, 0.3556], ["O", "2i", 0.4365, 0.5495, 0.1948]], "relaxed_in": "r²SCAN", "starting_structure": "a calculated one from the Materials Project"}, "ground_state": {"method": "r²SCAN", "program": "dft", "energy_above_hull_meV_per_atom": 0, "magnetic_order": "none"}, "notes_on_the_results": {"notes": ["ε∞ is 2.75 and ε₀ is 7.37, and 1/ε∞ − 1/ε₀, as a mean over directions, is 0.227. The longitudinal polar modes that screen most lie between 27 and 139 meV. One mean stands for them only roughly.", "Electrons, at Γ: the conductivity mass is 0.53, and α uses ⟨√m⟩² = 0.53. Summed over the polar modes, α is 2.67, and with a mean phonon of 58 meV the length √(ħ/2mω) is 11.2 Å. The polaron is bound by 161 meV, and its mass is 0.92.", "Holes, at a point near k = (0.42, 0.29, −0.3): the conductivity mass is 5.6, and α uses ⟨√m⟩² = 5.8. Summed over the polar modes, α is 8.76, and with a mean phonon of 58 meV the length √(ħ/2mω) is 3.4 Å. The polaron is bound by 644 meV, and its mass is 450. With the band's anisotropy, the coupling adds to the polaron's mass, to first order, as α = 11.32 would in a round band. By direction and band, the masses run from about 2.4 to 18 or more, so one mass stands for them only roughly. The polaron's binding and mass count as no value, since so strongly coupled a carrier may well trap itself and hop, which a large polaron's model doesn't describe.", "Each band within 0.12 eV of an edge is calculated out to 0.4 Å⁻¹ from it, and interpolated smoothly between the calculated directions. The conductivity mass is from the carriers' mean squared speed in those bands, by Boltzmann's weights. Their kT is set to two fifths of the phonons' energy, so that a parabolic band's current would be carried at that energy.", "For the coupling and the range of masses, a band is taken as a parabola in each direction, which understates α and the polaron's mass where it flattens further out. Where it doesn't reach the phonons' energy, the parabola is fitted where it comes nearest to that, and is rough. In the coupling, a split-off band counts by its Boltzmann factor at 300 K, or is left out if it's over 0.04 eV away and flat in some direction. A polaron's mass is the conductivity mass times the factor that Feynman's whole solution gives for the ellipsoid that best fits its band."]}, "run_times": {"this_property": ["r²SCAN DFPT Γ-point phonons, permittivity and Born charges with their ground state (26 atoms, 40 k-points, further k-points of its own for the field's response): 97 s on 16 vCPUs (AMD EPYC).", "r²SCAN single point with band energies, 2 runs (26 atoms, 40 k-points): 16 s (bands at 189 k-points) and 42 s (bands at 392 k-points) on 16 vCPUs (AMD EPYC).", "Together these used 41 vCPU-minutes."]}}